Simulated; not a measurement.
{"formula": "C10H13Cl3CoN4", "space_group": "Cc", "property": "refractive index and optical absorption", "method": {"name": "r²SCAN+rVV10 by independent particles, moved to HSE06's gap, without excitons, local fields, phonons or spin–orbit coupling", "program": "dft", "known_error": "We have no test on magnets, and in our tests on 54 other crystals with direct gaps over 1.2 eV, it missed the refractive index measured below the gap by 3% on average."}, "notes": ["In a magnet one shift for all transitions is crude, and those within an ion's own shell, which colour many such crystals, are missing.", "The onsets share the error of HSE06's gap. In our tests on 44 magnetic insulators of 3d metals, HSE06 missed the measured gap, mostly an edge of absorption, by 0.7 eV on average, and was usually too wide.", "Coordinates of k are in the reciprocal axes of the conventional cell.", "The remaining notes are on the crystal's structure and ground state.", "Without a U, the gap in r²SCAN+rVV10 of a compound with moments on an open d shell can be several times too narrow.", "r²SCAN+rVV10 can choose the wrong magnetic order, or give one to a crystal that really has none."], "caution": "The crystal's structure or ground state is in some doubt; see the notes after the results.", "structure": {"cell": {"a": 12.592, "b": 7.997, "c": 13.89, "beta": 106.19}, "sites": [["Co", "4a", 0.0011, 0.1576, 0.0028], ["C", "4a", 0.0092, 0.4477, 0.1256], ["C", "4a", 0.0282, 0.4485, 0.7074], ["C", "4a", 0.0511, 0.2092, 0.2252], ["C", "4a", 0.0615, 0.4794, 0.3029], ["C", "4a", 0.0729, 0.309, 0.3122], ["C", "4a", 0.244, 0.2217, 0.5937], ["C", "4a", 0.2515, 0.3918, 0.5855], ["C", "4a", 0.2699, 0.1444, 0.6882], ["C", "4a", 0.2855, 0.4902, 0.6728], ["C", "4a", 0.3037, 0.2419, 0.7717], ["N", "4a", 0.021, 0.2795, 0.1328], ["N", "4a", 0.0582, 0.0415, 0.2325], ["N", "4a", 0.2955, 0.3445, 0.1713], ["N", "4a", 0.3106, 0.4101, 0.7626], ["H", "4a", 0.0169, 0.3151, 0.6965], ["H", "4a", 0.0403, 0.03, 0.6699], ["H", "4a", 0.0771, 0.442, 0.8688], ["H", "4a", 0.0906, 0.0131, 0.8001], ["H", "4a", 0.0954, 0.2479, 0.3846], ["H", "4a", 0.22, 0.145, 0.5269], ["H", "4a", 0.2341, 0.4542, 0.5137], ["H", "4a", 0.265, 0.0106, 0.696], ["H", "4a", 0.2751, 0.2846, 0.1044], ["H", "4a", 0.3214, 0.2791, 0.2365], ["H", "4a", 0.3267, 0.1949, 0.8477], ["H", "4a", 0.3373, 0.4783, 0.8268], ["H", "4a", 0.4828, 0.0028, 0.5499], ["Cl", "4a", 0.1601, 0.1629, 0.958], ["Cl", "4a", 0.3637, 0.2018, 0.3933], ["Cl", "4a", 0.4541, 0.3862, 0.0037]], "relaxed_in": "r²SCAN+rVV10", "starting_structure": "a measured one from the Crystallography Open Database"}, "values": {"refractive_index_at_long_wavelengths": 1.73, "electronic_permittivity": 3.01, "refractive_index_at_589_nm": 1.77, "refractive_index_at_589_nm_by_polarisation": {"along a": 1.59, "perpendicular to the ab plane": 1.8, "along b": 1.9}, "birefringence_at_long_wavelengths": 0.287, "birefringence_at_589_nm": 0.314, "abbe_number": 29, "onset_of_direct_absorption_at_1_per_μm_eV": 3.81, "onset_above_band_gap_eV": 0.08, "onset_of_direct_absorption_at_10_per_μm_eV": 4.99, "direct_absorption_at_589_nm_per_μm": 0, "efficiency_of_an_ideal_solar_cell_0.5_μm_thick_by_direct_absorption_percent": 0.2}, "ground_state": {"method": "r²SCAN+rVV10", "program": "dft", "energy_above_hull_meV_per_atom": 168, "magnetic_order": "ferromagnetic", "kind_of_order_is_decided_in_this_method": false}, "notes_on_the_results": {"notes": ["Every transition is moved up by 1.71 eV, which makes the least direct gap 3.79 eV, as in HSE06. The band gap in HSE06 is 3.73 eV, and without phonons nothing is absorbed between the two.", "The transition across r²SCAN+rVV10's least direct gap, at the zone-boundary point k = (1, 0, 0), is weak: its Kane energy 2|p|²/m is 0.05 eV, as a mean over polarisations. That is summed over the 2 transitions within about 0.03 eV of the lowest. The first transition at that point whose mean Kane energy is 1 eV or more lies 2.03 eV higher.", "Some polarisation reaches 1 per μm at 3.79 eV, and at 3.94 eV all of them do, a spread of 0.15 eV. The first polarisation lies at 28° from c and the last at 17° from a, 85° apart.", "Up to 11 eV, the mean ε₂, smoothed by 0.1 eV, has 5 peaks, of which the lowest in energy and the most prominent are 0.24 at 3.9 eV, 2.5 at 5.5 eV, 4.0 at 6.5 eV and 2.2 at 8.2 eV.", "The remaining notes are on the crystal's structure and ground state.", "Its volume ends 7% smaller than in the measured structure from which it began. The calculation leaves out thermal and zero-point expansion.", "The magnetic order is undecided, since the lowest states are too close to rank with confidence. The spins lie 7.4 Å or more apart and hardly couple, so they would be paramagnetic at all but the lowest temperatures.", "The gap depends on the order: in r²SCAN+rVV10 and on the same k-points, another state, with opposed spins and no net moment, has a gap that is 0.07 eV wider."]}, "run_times": {"this_property": ["HSE06 single point with band energies (62 atoms, 15 k-points, bands at 6 k-points, spin-polarised): 1.9 min on 32 vCPUs (Intel Xeon).", "r²SCAN+rVV10 single point with independent-particle optics (62 atoms, 64 k-points, 281 bands, k·p interpolation between the k-points, spin-polarised): 7.0 min on 16 vCPUs (Intel Xeon).", "r²SCAN+rVV10 single point with independent-particle optics (62 atoms, 64 k-points, 1 k-point for the optics, 92 empty bands, spin-polarised): 6.8 min on 16 vCPUs (Intel Xeon).", "Together these used 4.7 vCPU-hours."]}}